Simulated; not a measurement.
{"formula": "MgCd4S5", "space_group": "R3m", "property": "self-trapping of a carrier as a small polaron", "of": {"carrier": "hole"}, "method": {"name": "r²SCAN+rVV10 supercell at one k-point, searched from several distortions in PBEsol, with the carrier's self-interaction avoided by taking its energy from an orbital of the distorted, neutral cell and its forces from a run with a twentieth of it, and corrected for the cell's size", "program": "VASP 6.6.1, with our DFT code for the permittivities, and pydefect 0.10.1 for the correction", "known_error": "In 34 cases in oxides and halides, of which only three were free holes, it agreed with measurement on whether a carrier traps itself."}, "notes": ["Only a few of the crystal's bonds and sites were distorted, so a trap elsewhere isn't ruled out.", "The remaining notes are on the crystal's structure and ground state.", "The gap in r²SCAN+rVV10 is typically 20 to 30% too narrow, by our tests."], "values": {"trapping_energy_eV": 0.0}, "structure": {"cell": {"a": 4.108, "c": 50.325}, "sites": [["Mg", "3a", 0, 0, 0], ["Cd", "3a", 0, 0, 0.2], ["Cd", "3a", 0, 0, 0.398], ["Cd", "3a", 0, 0, 0.6008], ["Cd", "3a", 0, 0, 0.7991], ["S", "3a", 0, 0, 0.1497], ["S", "3a", 0, 0, 0.3476], ["S", "3a", 0, 0, 0.5506], ["S", "3a", 0, 0, 0.7488], ["S", "3a", 0, 0, 0.9515]], "relaxed_in": "r²SCAN+rVV10", "starting_structure": "a calculated one from the Alexandria database"}, "ground_state": {"method": "r²SCAN+rVV10", "program": "our DFT code", "energy_above_hull_meV_per_atom": 16, "magnetic_order": "none"}, "notes_on_the_results": {"notes": ["The supercell has 70 atoms, and its images lie 10.9 Å apart. In that cell, at one mean-value k-point, away from Γ, VASP relaxed five starting distortions with PBEsol, in which none bound the hole, and then the likeliest that hadn't stayed localised with r²SCAN+rVV10. In r²SCAN+rVV10, at that k-point, the undistorted cell's highest filled orbital is 79% on S and 21% on Cd, counting only what lies within spheres about the atoms.", "No self-trapped hole was found. Held on a single S (one with 3 Cd and 1 Mg neighbours), it costs 0.5 eV more than a free one in PBEsol. From the likeliest other starting structure it spread too far to count as localised in both functionals, even when the forces that it exerts on the atoms were artificially increased. So the trapping energy is given as 0. A large polaron, wider than the cell, isn't ruled out.", "A starting distortion around a single atom was calculated for S and Cd, and for no other element. A lower state may have been missed, since the starting structures covered two of the five sites of S and two of the four sites of Cd. The valence-band top is mixed with Cd's 4d levels, which r²SCAN+rVV10 puts too high. That favours a free hole, so a hole that would trap itself may have been missed."]}, "run_times": {"this_property": ["Our DFT code, r²SCAN single point, 2 runs (10 atoms): 7 s (49 k-points) and 14 s (196 k-points) on 4 vCPUs (AMD EPYC).", "Our DFT code, r²SCAN single point with band energies, 2 runs (10 atoms, 49 k-points): 8 s (bands at 3 k-points) and 14 s (bands at 28 k-points) on 4 vCPUs (AMD EPYC).", "Our DFT code, r²SCAN DFPT Γ-point phonons, permittivity and Born charges with their ground state (10 atoms, 100 k-points, further k-points of its own for the field's response): 67 s on 16 vCPUs (AMD EPYC).", "pydefect, finite-size charge corrections, 4 runs: 2 to 4 s each on 4 vCPUs (Intel Xeon), summing to 10 s."]}}